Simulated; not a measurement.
{"formula": "VP2O7", "space_group": "P2_1", "property": "magnetic ordering temperature, exchange couplings and magnons", "method": {"name": "r²SCAN+U (U = 1 eV on V) fit to collinear orders' energies, with a classical Monte Carlo", "program": "The DFT code and UppASD 6.0.2", "known_error": "On oxides and fluorides with a U it was mostly too low, and came within a quarter of the measured ordering temperature for 7 of 9 in our first test but only 1 of 11 in a second, where it gave 0.1 to 2 times the measured one, and it was far too high for a ferromagnetic iodide."}, "notes": ["These values belong to the calculated collinear order, which may well not be the real one, and another order would have others.", "The couplings are from the energies of collinear orders, with the relaxed crystal held. 17 runs were made, in cells of up to 40 atoms. The k-meshes have 24 to 40 points.", "The model leaves out anisotropy, which can hold a collinear order against a small gain.", "The Curie–Weiss temperature is much rougher than an ordering temperature, and can have the wrong sign where couplings compete.", "A coupling's neighbours are the number of such pairs that an atom of its first site has, on average.", "With the same couplings, quantum spins S would have mean-field and Curie–Weiss temperatures (S + 1)/S times as large as these classical ones.", "With a U the couplings and magnons may still be too strong. Classical spins order too low, which can hide that in the temperature.", "The remaining notes are on the crystal's structure and ground state.", "r²SCAN+U can choose the wrong magnetic order, or give one to a crystal that really has none.", "A U can give moments to a compound with one d electron that really has none, as it does the metal SrVO₃, and VO₂, whose ions really pair."], "caution": "Some of these results are doubtful; see the notes after them.", "structure": {"cell": {"a": 4.803, "b": 7.903, "c": 6.893, "beta": 106.02}, "sites": [["V", "2a", 0.2124, 0, 0.2264], ["P", "2a", 0.2332, 0.2688, 0.602], ["P", "2a", 0.3929, 0.682, 0.0094], ["O", "2a", 0.0301, 0.8249, 0.33], ["O", "2a", 0.1359, 0.1668, 0.411], ["O", "2a", 0.1563, 0.5507, 0.9631], ["O", "2a", 0.2797, 0.8603, 0.0146], ["O", "2a", 0.4108, 0.1389, 0.7687], ["O", "2a", 0.4114, 0.1722, 0.1315], ["O", "2a", 0.4252, 0.4191, 0.5905]], "relaxed_in": "r²SCAN+U (U = 1 eV on V)", "starting_structure": "a measured one from the Crystallography Open Database"}, "values": {"curie_temperature_K": null, "mean_field_temperature_K": 4.2, "curie_weiss_temperature_K": 4.2, "model_keeps_the_order": false, "magnon_bandwidth_meV": null, "mean_spins_with_what_they_induce_μB": {"V": 1.0}, "chief_couplings": [{"pair": "V–V", "distance_Å": 4.8, "neighbours": 2, "J_meV": 0.02}, {"pair": "V–V", "distance_Å": 5.1, "neighbours": 2, "J_meV": 0.3}, {"pair": "V–V", "distance_Å": 5.63, "neighbours": 2, "J_meV": -0.11}, {"pair": "V–V", "distance_Å": 6.14, "neighbours": 2, "J_meV": 0.12}, {"pair": "V–V", "distance_Å": 6.19, "neighbours": 2, "J_meV": 0.14}, {"pair": "V–V", "distance_Å": 6.89, "neighbours": 2, "J_meV": 0.05}, {"pair": "V–V", "distance_Å": 7.23, "neighbours": 2, "J_meV": 0.02}]}, "ground_state": {"method": "r²SCAN+U", "program": "dft", "energy_above_hull_meV_per_atom": 0, "magnetic_order": "ferromagnetic", "kind_of_order_is_decided_in_this_method": false}, "notes_on_the_results": {"notes": ["They are fitted to E = −Σ J e·e over pairs of unit vectors, so a positive J favours parallel spins. There are 7 couplings, out to 7.2 Å, which take in those of longer bonds. The fit misses the energies by 0.00 meV per spin, where those energies span 1.00 meV per spin.", "All of one atom's couplings add up to: V +1.09 meV.", "Cooled in UppASD, the model ends in a spiral with a period of about 30 Å, under 0.01 meV per spin below this order. That gain is 0.9% of the cooled state's energy. In that state the V–V pairs at 5.63 Å that are parallel in this order have a mean cosine of +0.35, and the V–V pairs at 6.14 Å that are parallel in this order have a mean cosine of +0.77.", "In a classical Monte Carlo (UppASD) the cooled state orders at 2.4 K, against 4.2 K in mean field. Since that state isn't the collinear order that was calculated, only the mean-field figure, which is nearly the same for both, is given as a value.", "The remaining notes are on the crystal's structure and ground state.", "The magnetic order is undecided, since the lowest states are too close to rank with confidence.", "The gap depends on the order: in r²SCAN+U and on the same k-points, another state, with opposed spins and no net moment, has a gap that is 0.26 eV wider."]}, "run_times": {"this_property": ["r²SCAN+U single point, 16 runs (spin-polarised): from 20 s to 74 s (both of those: 40 atoms, 24 k-points) on 16 vCPUs, summing to 9.9 min.", "r²SCAN+U single point (20 atoms, 40 k-points, spin-polarised): 29 s on 4 vCPUs (AMD EPYC).", "UppASD, classical Heisenberg Monte Carlo temperature scan with the model's ground state (2 spins and 14 couplings per cell, supercells of some thousands of spins): 36 s on 16 vCPUs (Intel Xeon).", "Together these used 2.8 vCPU-hours."]}}